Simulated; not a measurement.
{"formula": "Ba2Mg2As2O", "space_group": "C2/m", "property": "Bader charges", "method": {"name": "r²SCAN, with Bader's analysis of the density", "program": "our DFT code", "known_error": "In our tests on over 100 crystals, our DFT code's and VASP's mean charges of an element differed by 0.01 e in the median, and by about 0.3 e at most, in perchlorates, where our DFT code's match a calculation with all the electrons."}, "notes": ["A Bader charge is not an oxidation state: in a salt it's usually smaller, and in an alloy it also counts how the atoms share the space.", "Our own script averages the atoms' charges, and gives any maximum of the density on a bond between two like atoms of a non-metal or metalloid to those atoms.", "The remaining notes are on the crystal's structure and ground state.", "The gap in r²SCAN is typically 20 to 30% too narrow, by our tests."], "structure": {"cell": {"a": 12.26, "b": 4.296, "c": 7.592, "beta": 122.08}, "sites": [["Ba", "4i", 0.4502, 0, 0.698], ["Mg", "4i", 0.181, 0, 0.0736], ["As", "4i", 0.189, 0, 0.723], ["O", "2a", 0, 0, 0]], "relaxed_in": "r²SCAN", "starting_structure": "a calculated one from the Open Quantum Materials Database"}, "values": {"mean_charges_e": {"Ba": 1.37, "Mg": 1.62, "As": -2.17, "O": -1.66}, "mean_basin_volumes_Å3": {"Ba": 27.2, "Mg": 6.2, "As": 41.9, "O": 18.8}}, "ground_state": {"method": "r²SCAN", "program": "our DFT code", "energy_above_hull_meV_per_atom": 56, "magnetic_order": "none"}, "run_times": {"this_property": ["Our DFT code, r²SCAN single point with Bader charges (7 atoms, 225 k-points): 14 s on 4 vCPUs (AMD EPYC)."]}}